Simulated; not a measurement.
{"formula": "Ag2HgSnSe4", "space_group": "Pmn2_1", "property": "point defect", "of": {"defect": "Ag vacancy"}, "method": {"name": "HSE06 supercell at one k-point, with the atoms relaxed from where r²SCAN+rVV10 left them after a search in PBEsol, and corrected for its size, with r²SCAN+rVV10's changes of energy in a larger supercell of 96 atoms", "program": "VASP 6.6.1, with our DFT code for the band gap and the permittivities, and pydefect 0.10.1 for the correction", "known_error": "This sort of defect wasn't checked systematically, but donors' levels deeper than 0.1 eV were 0.3 eV from measured ones on average, and anion vacancies' 0.5 eV; those tests had no larger supercell, no relaxation in the hybrid and no host whose gap r²SCAN closes."}, "notes": ["The remaining notes are on the crystal's structure and ground state.", "r²SCAN+rVV10 puts Cu's and Ag's filled d levels too high, so such a compound's gap is typically 0.6 to 1.1 eV too narrow, and can close."], "caution": "Some of these results are doubtful; see the notes after them.", "values": {"host_band_gap_eV": 0.47, "stable_charges": [0, -1], "further_charges_may_be_stable": true, "transition_levels": [{"charges": "0/-1", "above_valence_band_eV": null, "below_conduction_band_eV": null}]}, "structure": {"cell": {"a": 8.386, "b": 7.45, "c": 7.073}, "sites": [["Ag", "4b", 0.2438, 0.1794, 0], ["Hg", "2a", 0, 0.3518, 0.4695], ["Sn", "2a", 0, 0.6678, 0.9791], ["Se", "2a", 0, 0.3489, 0.8529], ["Se", "2a", 0, 0.6828, 0.3408], ["Se", "4b", 0.2554, 0.1562, 0.3665]], "relaxed_in": "r²SCAN+rVV10", "starting_structure": "a measured one from the Crystallography Open Database"}, "ground_state": {"method": "r²SCAN+rVV10", "program": "our DFT code", "energy_above_hull_meV_per_atom": 14, "magnetic_order": "none"}, "notes_on_the_results": {"notes": ["Charges from +1 to −1 were calculated, in a supercell of 48 atoms whose images lie 10.3 Å apart. There, at one mean-value k-point, away from Γ, VASP relaxed six defect structures with PBEsol, and then, with r²SCAN+rVV10, the best at each charge that the defect held. A relaxation stops, often at its first step in the second functional, once it is predicted to gain under 4 meV more in the first or 8 meV in the second, and that gain is counted. One that runs out of steps may have up to 50 meV left. The size correction (after Kumagai and Oba) uses a static permittivity taken as 12.4 to 16.6 by axis. In our DFT code's perturbation theory with r²SCAN a polar vibration is too near zero in frequency to fix the permittivity, and that vibration is taken as real and very soft. That functional gives this crystal next to no gap, so the permittivity is a rough one, from a coarse k-mesh that avoids the points of high symmetry.", "VASP then relaxed the perfect cell and two of the defect's structures in HSE06, on the same lattice but without dispersion forces. The perfect cell's atoms moved by up to 0.05 Å, which gained 0.09 eV, and the defect's structures were given the same moves beforehand. The valence-band top is the perfect cell's highest level, moved by r²SCAN's step from its k-point to the true top. The gap of 0.47 eV is HSE06's by our DFT code on r²SCAN's structure, plus the 0.04 eV by which relaxing widened it at the cell's k-point. Spin–orbit coupling is left out, and may narrow that gap by up to a few tenths of an eV.", "With r²SCAN+rVV10, VASP also relaxed the states that are stable or nearly so in a larger supercell, of 96 atoms whose images lie 13.3 Å apart, and corrected them likewise. That changed their energies by −0.04 eV at −1. HSE06 wasn't run in that cell, and its energies at those charges are given the same changes.", "As the Fermi level rises through the gap, the defect's charge goes from 0 to −1. (0/−1) isn't settled: at a charge of 0, no state was found that holds its hole, but with a calculated band mass of 5.7 free-electron masses that would be bound too tightly for a hydrogen-like model. It isn't known whether the defect can turn positive.", "Counting from the valence-band top, the study from r²SCAN+rVV10's energies, in HSE06's gap of 0.43 eV on r²SCAN's structure, has (0/−1) not settled.", "At a charge of −1, its 4 nearest Se (at first 2.62 to 2.68 Å away) move about 0.25 Å inwards.", "In HSE06 some of the charge is in a band at a charge of 0, so that state is left out.", "The defect's own relaxation in HSE06 gained 0.01 eV at −1.", "These further numbers aren't settled. A state at a charge of 0 isn't counted, since some of the charge is in a band. If it is counted, then by HSE06's own states, at 0 and −1, (0/−1) lies 0.12 eV inside the valence band. The energy of so spread a hole depends on the cell. At its one k-point, the perfect crystal's highest filled level lies 0.27 eV below the valence-band top, and the hole gains up to 0.10 eV by exchange with itself.", "With so narrow a gap in r²SCAN the bands are far from parabolic, so the band mass is rough, and so is a shallow level's depth.", "In r²SCAN+rVV10 the crystal's bands meet or nearly do, so its step to the valence-band top is rough."]}, "run_times": {"this_property": ["Our DFT code, r²SCAN single point, 2 runs (16 atoms): 23 s (24 k-points) and 72 s (200 k-points) on 4 vCPUs (Intel Xeon).", "Our DFT code, r²SCAN single point with band energies (16 atoms, 120 k-points, bands at 127 k-points): 4 s on one H100 GPU.", "Our DFT code, r²SCAN single point with band energies, 2 runs (16 atoms, 120 k-points): 14 s (bands at 20 k-points) and 31 s (bands at 18 k-points) on 16 vCPUs.", "Our DFT code, r²SCAN single point with band energies (16 atoms, 54 k-points, bands at 4 k-points): 40 s on 4 vCPUs (Intel Xeon).", "Our DFT code, HSE06 single point with band energies, 2 runs (16 atoms, 36 k-points): 3.4 min (bands at 4 k-points) and 12 min (bands at 3 k-points) on 16 vCPUs (AMD EPYC).", "Our DFT code, HSE06 single point (16 atoms, 36 k-points): 9.7 min on 16 vCPUs (Intel Xeon).", "Our DFT code, r²SCAN DFPT permittivity and Born charges with their ground state (16 atoms, 3×3×3 k-mesh): 6.3 min on 16 vCPUs (AMD EPYC).", "Our DFT code, r²SCAN DFPT Γ-point phonons with their ground state (16 atoms, 3×3×3 k-mesh): 76 min on 16 vCPUs (AMD EPYC).", "pydefect, finite-size charge corrections, 7 runs: 2 to 3 s each on 4 vCPUs, summing to 16 s.", "Its runs, timed or not, include those on the perfect crystal, and the semilocal search for the defect's structures."]}}